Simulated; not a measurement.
{"material": "amorphous B₀.₇Sc₀.₃O₁.₅ on AlGaAs₂", "family": "amorphous insulators on silicon, germanium and other cubic channels", "design": {"channel": "AlGaAs2", "host": "B", "guest": "Sc", "share": 0.3, "nitrogen": 0}, "what": "one periodic stack of amorphous B₀.₇Sc₀.₃O₁.₅ and AlGaAs₂(001), with two interfaces", "formula": "Al24Ga24Sc18As40B42O102", "method": "A stack is periodic, with two abrupt interfaces on AlGaAs₂(001), and has no native oxide, interlayer, hydrogen or fixed charge. Both of the channel's faces end in Al and Ga. The insulator has just enough extra anions to take the electrons of the faces' cut bonds. The channel is an unstrained, ordered cell of eight atoms, and not a random alloy. The insulator was melted and quenched between the faces by the learned potential PET-MAD, with every mass set to 25 u, under restraints that keep the channel whole, its back bonds free of anions, the anions apart and the film unpolarised. Then r²SCAN relaxed it for up to about eight steps at one k-point, with the channel's inner planes held, and lined up the two sides by the potentials at their atoms. The insulator's edges are medians over 6 cells of the glass alone, which PET-MAD quenched and r²SCAN relaxed. They are from PBE0 with 1/ε∞ of exact exchange, in one snapshot of PET-MAD's zero-point and 300 K vibrations. The channel's edges are HSE06's at r²SCAN's lattice, with the valence edge raised as spin–orbit coupling raises r²SCAN's. The code is our DFT code, but for the channel's lattice and spin–orbit shift and the glass's ε∞, which are VASP's.", "check_against_measurements": {"summary": "This method failed its check, against internal photoemission from one group on 12 channels and photoemission from seven groups on silicon. Between channels, a change in the insulator's conduction edge over the channel's valence edge was 0.68 eV off (root mean square), where 0.5 was allowed and predicting no change gives 0.70. A change of insulator was 0.69 eV off for electrons, against 0.64, and 0.87 for holes, against 0.92. Without silica, both were about twice as far off as predicting no change. Against internal photoemission, the conduction edges of insulators other than silica lay 0.5 eV too low on silicon, on average, and 0.5 eV too high on germanium. Barriers for holes were 0.7 eV too high on average, and Al₂O₃'s and HfO₂'s on silicon 0.9 to 2.3 eV too high. Nine of the alloy channels weren't compared, SiGe among them. The channel's gap, which the barrier for electrons subtracts, is unchecked, as are the density, the permittivity and the bonds.", "properties": {}}, "caveats": ["The potential feels no long-range field, and it sets where the ions near the interface end up, and so the interface's dipole. Melting eight pairs again in r²SCAN moved their mean barriers by up to 0.7 eV, and the standard errors leave that out.", "A stack has a gap if r²SCAN gives it over 0.3 eV at its one k-point. The others are averaged in, and the mean is unsound if they are the majority.", "By our own rule, a cell is partly crystallised if its cations' strongest Bragg peak is over half a perfect crystal's. Glassy ones have 0.15 to 0.4 of it, and some lie between.", "The hybrid's gaps of these glasses can miss those of real films by about 2 eV either way. Silica's is 9.9 eV against a measured 8.9 (Afanas'ev and Stesmans, 2000)."], "this_stack": {"electron_barrier_ev": 2.665, "hole_barrier_ev": 3.834, "r2scan_gap_at_one_k_point_ev": 2.127}, "mean_of_all_stacks": {"electron_barrier_ev": 2.104, "hole_barrier_ev": 4.394, "percent_with_a_gap": 100.0}, "partly_crystallised": false, "strongest_bragg_peak_of_the_cations": 0.127, "mean_atom_of_the_channel_faces": {"bonds_to_insulator_anions": 1.875, "bonds_to_insulator_cations": 0.0, "bonds_along_the_face": 0.0, "share_with_under_four_bonds": 0.188}, "largest_force_left_ev_angstrom": 0.365, "quench_ps": 13.8, "structure_from_learned_potential": {"lattice_angstrom": [[11.347, 0.0, 0.0], [0.0, 11.347, 0.0], [0.0, 0.0, 33.741]], "sites_fractional": [["Al", 0.0201, 0.0099, 0.4207], ["Ga", 0.211, 0.2239, 0.4171], ["Al", 0.9539, 0.4758, 0.4204], ["Ga", 0.2687, 0.7493, 0.4103], ["Al", 0.5509, 0.024, 0.4295], ["Ga", 0.7591, 0.2602, 0.4139], ["Al", 0.5156, 0.48, 0.4323], ["Ga", 0.714, 0.7063, 0.4193], ["As", 0.1109, 0.3767, 0.3791], ["As", 0.3815, 0.1213, 0.3848], ["As", 0.128, 0.8741, 0.377], ["As", 0.3939, 0.6132, 0.3783], ["As", 0.6141, 0.3709, 0.3773], ["As", 0.8861, 0.126, 0.3773], ["As", 0.6226, 0.8728, 0.3816], ["As", 0.8667, 0.6211, 0.3763], ["Al", 0.0003, 0.2521, 0.3346], ["Ga", 0.2576, 0.002, 0.3375], ["Al", 0.9973, 0.7481, 0.3364], ["Ga", 0.2512, 0.5004, 0.3381], ["Al", 0.4926, 0.2444, 0.337], ["Ga", 0.7517, 0.9975, 0.3382], ["Al", 0.4995, 0.752, 0.3365], ["Ga", 0.7437, 0.4947, 0.3358], ["As", 0.1246, 0.125, 0.2943], ["As", 0.3754, 0.375, 0.2943], ["As", 0.1246, 0.625, 0.2943], ["As", 0.3754, 0.875, 0.2943], ["As", 0.6246, 0.125, 0.2943], ["As", 0.8754, 0.375, 0.2943], ["As", 0.6246, 0.625, 0.2943], ["As", 0.8754, 0.875, 0.2943], ["Al", 0.0, 0.0, 0.2522], ["Ga", 0.25, 0.25, 0.2522], ["Al", 0.0, 0.5, 0.2522], ["Ga", 0.25, 0.75, 0.2522], ["Al", 0.5, 0.0, 0.2522], ["Ga", 0.75, 0.25, 0.2522], ["Al", 0.5, 0.5, 0.2522], ["Ga", 0.75, 0.75, 0.2522], ["As", 0.1246, 0.375, 0.2102], ["As", 0.3754, 0.125, 0.2102], ["As", 0.1246, 0.875, 0.2102], ["As", 0.3754, 0.625, 0.2102], ["As", 0.6246, 0.375, 0.2102], ["As", 0.8754, 0.125, 0.2102], ["As", 0.6246, 0.875, 0.2102], ["As", 0.8754, 0.625, 0.2102], ["Al", 0.0, 0.25, 0.1682], ["Ga", 0.25, 0.0, 0.1682], ["Al", 0.0, 0.75, 0.1682], ["Ga", 0.25, 0.5, 0.1682], ["Al", 0.5, 0.25, 0.1682], ["Ga", 0.75, 0.0, 0.1682], ["Al", 0.5, 0.75, 0.1682], ["Ga", 0.75, 0.5, 0.1682], ["As", 0.1246, 0.125, 0.1261], ["As", 0.3754, 0.375, 0.1261], ["As", 0.1246, 0.625, 0.1261], ["As", 0.3754, 0.875, 0.1261], ["As", 0.6246, 0.125, 0.1261], ["As", 0.8754, 0.375, 0.1261], ["As", 0.6246, 0.625, 0.1261], ["As", 0.8754, 0.875, 0.1261], ["Al", 0.005, 0.9978, 0.0816], ["Ga", 0.2517, 0.2473, 0.0838], ["Al", 0.9999, 0.5038, 0.0842], ["Ga", 0.2501, 0.7498, 0.0832], ["Al", 0.5044, 0.9951, 0.0854], ["Ga", 0.7529, 0.2483, 0.0834], ["Al", 0.4966, 0.5019, 0.0838], ["Ga", 0.7531, 0.7486, 0.0837], ["As", 0.1261, 0.3774, 0.0438], ["As", 0.3868, 0.1224, 0.0442], ["As", 0.1301, 0.8718, 0.0388], ["As", 0.3781, 0.6289, 0.0412], ["As", 0.6135, 0.3686, 0.0426], ["As", 0.8918, 0.1339, 0.0381], ["As", 0.6246, 0.8685, 0.0412], ["As", 0.886, 0.6393, 0.0402], ["Al", 0.9817, 0.3045, 0.9959], ["Ga", 0.2905, 0.9739, 0.0035], ["Al", 0.0363, 0.7341, 0.9897], ["Ga", 0.2295, 0.5222, 0.0019], ["Al", 0.5233, 0.2166, 0.9971], ["Ga", 0.7233, 0.0337, 0.0116], ["Al", 0.4861, 0.7635, 0.9959], ["Ga", 0.7748, 0.4764, 0.0162], ["O", 0.6845, 0.9645, 0.86], ["O", 0.5478, 0.2387, 0.6693], ["O", 0.8757, 0.5664, 0.5135], ["B", 0.3226, 0.3709, 0.4703], ["O", 0.4048, 0.8702, 0.6201], ["O", 0.1149, 0.113, 0.9138], ["O", 0.1398, 0.5593, 0.6908], ["B", 0.975, 0.5197, 0.4956], ["O", 0.5851, 0.1325, 0.8008], ["Sc", 0.742, 0.1165, 0.8336], ["O", 0.711, 0.405, 0.6334], ["O", 0.1206, 0.2745, 0.5485], ["O", 0.0177, 0.8947, 0.7489], ["Sc", 0.2976, 0.5054, 0.7141], ["B", 0.3596, 0.6654, 0.8513], ["B", 0.9339, 0.8343, 0.9172], ["O", 0.5911, 0.2, 0.7345], ["O", 0.5727, 0.8933, 0.9156], ["B", 0.329, 0.2834, 0.7674], ["O", 0.7884, 0.763, 0.4654], ["O", 0.1426, 0.7405, 0.7732], ["B", 0.8285, 0.7186, 0.7716], ["Sc", 0.2494, 0.2482, 0.9375], ["B", 0.4914, 0.3315, 0.5018], ["Sc", 0.7732, 0.4813, 0.587], ["Sc", 0.7947, 0.7217, 0.5326], ["O", 0.0717, 0.3097, 0.953], ["Sc", 0.9062, 0.0478, 0.7562], ["B", 0.6238, 0.2543, 0.6999], ["O", 0.7467, 0.0122, 0.5038], ["O", 0.1254, 0.8452, 0.4854], ["O", 0.4333, 0.2776, 0.9594], ["O", 0.6204, 0.2161, 0.8703], ["O", 0.2926, 0.3404, 0.7378], ["B", 0.1954, 0.2422, 0.865], ["O", 0.7224, 0.3223, 0.6987], ["O", 0.9111, 0.9183, 0.4387], ["Sc", 0.8703, 0.0012, 0.5469], ["Sc", 0.4754, 0.8895, 0.5202], ["B", 0.7909, 0.7661, 0.6117], ["O", 0.2774, 0.701, 0.8239], ["O", 0.8522, 0.1784, 0.5621], ["B", 0.5764, 0.6679, 0.5372], ["B", 0.4471, 0.9083, 0.6564], ["O", 0.8584, 0.3824, 0.9855], ["O", 0.8678, 0.2067, 0.8694], ["Sc", 0.8301, 0.8592, 0.8541], ["O", 0.1162, 0.1073, 0.4452], ["B", 0.4066, 0.6413, 0.5843], ["B", 0.8022, 0.2508, 0.5345], ["O", 0.5206, 0.2273, 0.5195], ["Sc", 0.3939, 0.8744, 0.9117], ["O", 0.5071, 0.4719, 0.9534], ["B", 0.44, 0.4658, 0.6331], ["O", 0.6565, 0.995, 0.5947], ["B", 0.0462, 0.8194, 0.5142], ["O", 0.849, 0.477, 0.6809], ["O", 0.0584, 0.7462, 0.6828], ["O", 0.0237, 0.9782, 0.6124], ["B", 0.648, 0.1656, 0.7678], ["O", 0.9422, 0.3775, 0.9015], ["O", 0.6228, 0.7765, 0.5278], ["B", 0.873, 0.847, 0.4666], ["Sc", 0.7269, 0.4661, 0.4887], ["O", 0.81, 0.7432, 0.8073], ["Sc", 0.4608, 0.1669, 0.8444], ["O", 0.2293, 0.2941, 0.4674], ["B", 0.244, 0.6771, 0.7858], ["O", 0.1244, 0.6177, 0.9792], ["Sc", 0.0057, 0.0844, 0.8654], ["B", 0.5309, 0.2647, 0.6306], ["B", 0.0483, 0.3419, 0.9143], ["O", 0.6716, 0.1217, 0.4455], ["O", 0.2983, 0.5993, 0.7622], ["O", 0.8808, 0.7476, 0.6427], ["O", 0.5438, 0.4027, 0.8613], ["O", 0.8343, 0.3915, 0.4408], ["O", 0.0115, 0.5571, 0.4597], ["O", 0.3041, 0.8663, 0.5228], ["O", 0.4235, 0.5613, 0.8447], ["O", 0.2976, 0.4278, 0.9594], ["O", 0.1984, 0.0871, 0.6057], ["B", 0.8519, 0.3193, 0.8833], ["O", 0.7693, 0.6581, 0.59], ["B", 0.5806, 0.9551, 0.8824], ["O", 0.0791, 0.6256, 0.6142], ["O", 0.4547, 0.5523, 0.6042], ["O", 0.647, 0.5714, 0.5327], ["O", 0.2268, 0.932, 0.9112], ["O", 0.3845, 0.9027, 0.6906], ["O", 0.3629, 0.2293, 0.7975], ["B", 0.4151, 0.3993, 0.9575], ["O", 0.1484, 0.336, 0.8907], ["O", 0.0245, 0.4179, 0.5108], ["O", 0.6303, 0.1226, 0.9819], ["B", 0.4409, 0.141, 0.5307], ["O", 0.7776, 0.2164, 0.4952], ["O", 0.5507, 0.6747, 0.9611], ["O", 0.8935, 0.0133, 0.8208], ["O", 0.8444, 0.6947, 0.7354], ["O", 0.9776, 0.824, 0.9545], ["O", 0.3095, 0.2208, 0.8786], ["O", 0.8475, 0.8426, 0.5788], ["O", 0.3799, 0.3757, 0.5067], ["O", 0.0355, 0.0597, 0.5355], ["O", 0.9938, 0.1603, 0.717], ["Sc", 0.9047, 0.8323, 0.7017], ["O", 0.6898, 0.8171, 0.6301], ["B", 0.1925, 0.0312, 0.9276], ["O", 0.7694, 0.3652, 0.5404], ["O", 0.4072, 0.488, 0.6702], ["Sc", 0.0433, 0.1623, 0.589], ["B", 0.7611, 0.4024, 0.6703], ["B", 0.5746, 0.0806, 0.5852], ["B", 0.2476, 0.8252, 0.491], ["B", 0.0925, 0.3896, 0.5425], ["O", 0.3684, 0.4269, 0.4386], ["O", 0.7687, 0.1609, 0.7738], ["B", 0.1552, 0.6794, 0.6889], ["O", 0.6331, 0.5818, 0.4445], ["O", 0.1298, 0.4763, 0.568], ["O", 0.9245, 0.849, 0.5056], ["O", 0.2218, 0.8935, 0.7327], ["O", 0.4661, 0.3564, 0.6175], ["B", 0.0517, 0.5271, 0.5935], ["O", 0.4743, 0.0062, 0.8685], ["O", 0.4604, 0.6778, 0.5494], ["B", 0.5111, 0.5185, 0.868], ["O", 0.1291, 0.1872, 0.8387], ["O", 0.3073, 0.7025, 0.5956], ["Sc", 0.0217, 0.7933, 0.6042], ["B", 0.7299, 0.1106, 0.4827], ["O", 0.4983, 0.0507, 0.5539], ["O", 0.818, 0.9653, 0.7179], ["O", 0.306, 0.7672, 0.4614], ["O", 0.2679, 0.7272, 0.691], ["O", 0.7484, 0.3809, 0.879], ["B", 0.2905, 0.8413, 0.705], ["O", 0.5694, 0.3856, 0.4763], ["O", 0.3753, 0.729, 0.8841], ["B", 0.1258, 0.8421, 0.7524], ["O", 0.9504, 0.9372, 0.8941], ["B", 0.6371, 0.9214, 0.6271], ["O", 0.0622, 0.7637, 0.5479], ["B", 0.3031, 0.8134, 0.6097], ["B", 0.5386, 0.5818, 0.9371], ["Sc", 0.9669, 0.5813, 0.6615], ["O", 0.5569, 0.9553, 0.6558], ["B", 0.9942, 0.1926, 0.6814], ["O", 0.8657, 0.754, 0.8982], ["B", 0.6393, 0.3339, 0.8715], ["O", 0.5626, 0.5834, 0.8977], ["O", 0.4947, 0.9617, 0.4708], ["Sc", 0.1642, 0.1476, 0.5055], ["O", 0.5671, 0.1859, 0.6018], ["O", 0.3305, 0.1265, 0.52], ["B", 0.1467, 0.9847, 0.6118], ["O", 0.253, 0.079, 0.9617], ["O", 0.9455, 0.4767, 0.6037], ["O", 0.9966, 0.2232, 0.6454], ["O", 0.3872, 0.8664, 0.9764], ["O", 0.1949, 0.8684, 0.6149]]}, "structure_after_r2scan": {"lattice_angstrom": [[11.347, 0.0, 0.0], [0.0, 11.347, 0.0], [0.0, 0.0, 33.741]], "sites_fractional": [["Al", 0.0192, 0.0123, 0.4205], ["Ga", 0.2112, 0.2211, 0.4172], ["Al", 0.9547, 0.4737, 0.4206], ["Ga", 0.2667, 0.7531, 0.4099], ["Al", 0.5505, 0.0312, 0.4327], ["Ga", 0.7583, 0.2639, 0.413], ["Al", 0.5133, 0.4859, 0.4325], ["Ga", 0.7136, 0.7093, 0.4197], ["As", 0.1118, 0.3744, 0.3795], ["As", 0.3818, 0.1208, 0.3857], ["As", 0.1256, 0.8757, 0.3769], ["As", 0.3929, 0.6168, 0.379], ["As", 0.6127, 0.374, 0.3777], ["As", 0.8846, 0.1285, 0.3775], ["As", 0.6208, 0.8772, 0.3838], ["As", 0.8669, 0.6221, 0.3775], ["Al", 0.0006, 0.2526, 0.3343], ["Ga", 0.2579, 0.002, 0.3374], ["Al", 0.9965, 0.7475, 0.3364], ["Ga", 0.2514, 0.5005, 0.3383], ["Al", 0.4925, 0.2445, 0.3373], ["Ga", 0.7508, 0.9973, 0.3386], ["Al", 0.5007, 0.7548, 0.3371], ["Ga", 0.7446, 0.4963, 0.3359], ["As", 0.1246, 0.125, 0.2943], ["As", 0.3754, 0.375, 0.2943], ["As", 0.1246, 0.625, 0.2943], ["As", 0.3754, 0.875, 0.2943], ["As", 0.6246, 0.125, 0.2943], ["As", 0.8754, 0.375, 0.2943], ["As", 0.6246, 0.625, 0.2943], ["As", 0.8754, 0.875, 0.2943], ["Al", 0.0, 0.0, 0.2522], ["Ga", 0.25, 0.25, 0.2522], ["Al", 0.0, 0.5, 0.2522], ["Ga", 0.25, 0.75, 0.2522], ["Al", 0.5, 0.0, 0.2522], ["Ga", 0.75, 0.25, 0.2522], ["Al", 0.5, 0.5, 0.2522], ["Ga", 0.75, 0.75, 0.2522], ["As", 0.1246, 0.375, 0.2102], ["As", 0.3754, 0.125, 0.2102], ["As", 0.1246, 0.875, 0.2102], ["As", 0.3754, 0.625, 0.2102], ["As", 0.6246, 0.375, 0.2102], ["As", 0.8754, 0.125, 0.2102], ["As", 0.6246, 0.875, 0.2102], ["As", 0.8754, 0.625, 0.2102], ["Al", 0.0, 0.25, 0.1682], ["Ga", 0.25, 0.0, 0.1682], ["Al", 0.0, 0.75, 0.1682], ["Ga", 0.25, 0.5, 0.1682], ["Al", 0.5, 0.25, 0.1682], ["Ga", 0.75, 0.0, 0.1682], ["Al", 0.5, 0.75, 0.1682], ["Ga", 0.75, 0.5, 0.1682], ["As", 0.1246, 0.125, 0.1261], ["As", 0.3754, 0.375, 0.1261], ["As", 0.1246, 0.625, 0.1261], ["As", 0.3754, 0.875, 0.1261], ["As", 0.6246, 0.125, 0.1261], ["As", 0.8754, 0.375, 0.1261], ["As", 0.6246, 0.625, 0.1261], ["As", 0.8754, 0.875, 0.1261], ["Al", 0.0042, 0.9976, 0.0814], ["Ga", 0.2513, 0.2481, 0.0842], ["Al", 0.999, 0.5048, 0.0837], ["Ga", 0.2473, 0.7513, 0.0825], ["Al", 0.5026, 0.9964, 0.0849], ["Ga", 0.751, 0.2492, 0.0834], ["Al", 0.4949, 0.5029, 0.0834], ["Ga", 0.7517, 0.7499, 0.0838], ["As", 0.127, 0.3783, 0.0435], ["As", 0.3825, 0.1223, 0.0434], ["As", 0.124, 0.8706, 0.0366], ["As", 0.3747, 0.6294, 0.0403], ["As", 0.6105, 0.3679, 0.0419], ["As", 0.8887, 0.1336, 0.0384], ["As", 0.6217, 0.8681, 0.0408], ["As", 0.8838, 0.641, 0.0395], ["Al", 0.979, 0.3021, 0.9981], ["Ga", 0.2846, 0.9753, 0.0023], ["Al", 0.0272, 0.7313, 0.9871], ["Ga", 0.2248, 0.5243, 0.0008], ["Al", 0.5205, 0.216, 0.9967], ["Ga", 0.7204, 0.0336, 0.0114], ["Al", 0.4823, 0.7651, 0.9953], ["Ga", 0.7705, 0.4791, 0.0158], ["O", 0.6731, 0.9505, 0.8556], ["O", 0.5246, 0.2495, 0.6695], ["O", 0.8734, 0.5721, 0.509], ["B", 0.3197, 0.375, 0.4699], ["O", 0.3937, 0.8869, 0.6001], ["O", 0.0933, 0.1055, 0.9132], ["O", 0.121, 0.5675, 0.6909], ["B", 0.9866, 0.5396, 0.4973], ["O", 0.5634, 0.1137, 0.7983], ["Sc", 0.7243, 0.1066, 0.8309], ["O", 0.6586, 0.4452, 0.6442], ["O", 0.1089, 0.284, 0.5367], ["O", 0.0356, 0.9238, 0.737], ["Sc", 0.286, 0.5247, 0.7124], ["B", 0.3503, 0.6693, 0.8513], ["B", 0.9214, 0.8199, 0.9118], ["O", 0.5674, 0.1889, 0.7328], ["O", 0.5629, 0.8791, 0.9118], ["B", 0.3159, 0.3022, 0.7693], ["O", 0.7806, 0.7744, 0.4663], ["O", 0.1564, 0.7847, 0.7719], ["B", 0.8635, 0.7358, 0.7575], ["Sc", 0.2425, 0.2493, 0.9381], ["B", 0.4817, 0.3505, 0.5049], ["Sc", 0.7266, 0.4934, 0.5942], ["Sc", 0.7891, 0.7237, 0.5309], ["O", 0.066, 0.3048, 0.954], ["Sc", 0.8941, 0.0499, 0.754], ["B", 0.5953, 0.2613, 0.7017], ["O", 0.7537, 0.0319, 0.5042], ["O", 0.1225, 0.8535, 0.4851], ["O", 0.428, 0.2772, 0.9594], ["O", 0.6018, 0.215, 0.8652], ["O", 0.2812, 0.3664, 0.7413], ["B", 0.1819, 0.2334, 0.8653], ["O", 0.6834, 0.342, 0.7054], ["O", 0.9071, 0.9255, 0.4389], ["Sc", 0.8651, 0.0108, 0.5491], ["Sc", 0.4688, 0.9097, 0.526], ["B", 0.7848, 0.7745, 0.6088], ["O", 0.2792, 0.7184, 0.8224], ["O", 0.8506, 0.1935, 0.5631], ["B", 0.5689, 0.6793, 0.5354], ["B", 0.4385, 0.9159, 0.6372], ["O", 0.8585, 0.3833, 0.9873], ["O", 0.8487, 0.1941, 0.8671], ["Sc", 0.8232, 0.8492, 0.8472], ["O", 0.1165, 0.1058, 0.4464], ["B", 0.3948, 0.6442, 0.5803], ["B", 0.7926, 0.2693, 0.5388], ["O", 0.5132, 0.2531, 0.526], ["Sc", 0.3824, 0.8695, 0.9116], ["O", 0.4997, 0.4724, 0.9517], ["B", 0.4232, 0.4685, 0.63], ["O", 0.6871, 0.0243, 0.5917], ["B", 0.0424, 0.8237, 0.5133], ["O", 0.7987, 0.51, 0.6929], ["O", 0.0681, 0.7557, 0.6685], ["O", 0.0079, 0.9574, 0.6268], ["B", 0.6246, 0.1517, 0.7657], ["O", 0.9267, 0.3543, 0.9033], ["O", 0.6148, 0.7903, 0.53], ["B", 0.8681, 0.8561, 0.4671], ["Sc", 0.7269, 0.4656, 0.4888], ["O", 0.8338, 0.7564, 0.7925], ["Sc", 0.4431, 0.1556, 0.8423], ["O", 0.2366, 0.2879, 0.4668], ["B", 0.2484, 0.7071, 0.7835], ["O", 0.1216, 0.6194, 0.9773], ["Sc", 0.9915, 0.0759, 0.8636], ["B", 0.5255, 0.2788, 0.6306], ["B", 0.0362, 0.3287, 0.9153], ["O", 0.6702, 0.1361, 0.4471], ["O", 0.295, 0.6287, 0.7583], ["O", 0.8675, 0.7571, 0.6416], ["O", 0.5335, 0.4071, 0.8603], ["O", 0.8353, 0.3899, 0.4415], ["O", 0.0199, 0.5495, 0.4592], ["O", 0.2992, 0.8741, 0.5231], ["O", 0.4165, 0.5678, 0.843], ["O", 0.2916, 0.4264, 0.9584], ["O", 0.1619, 0.093, 0.6079], ["B", 0.8362, 0.3048, 0.8828], ["O", 0.759, 0.6641, 0.5891], ["B", 0.5699, 0.9414, 0.8788], ["O", 0.0409, 0.5991, 0.6121], ["O", 0.4425, 0.5562, 0.6013], ["O", 0.6415, 0.5845, 0.5306], ["O", 0.2171, 0.933, 0.9106], ["O", 0.3845, 0.8888, 0.6715], ["O", 0.3497, 0.2393, 0.7975], ["B", 0.4093, 0.3988, 0.9568], ["O", 0.1349, 0.3267, 0.8907], ["O", 0.064, 0.4898, 0.5238], ["O", 0.6273, 0.1218, 0.9814], ["B", 0.4421, 0.1602, 0.5366], ["O", 0.7574, 0.2406, 0.4998], ["O", 0.5476, 0.6733, 0.9614], ["O", 0.8818, 0.0097, 0.8167], ["O", 0.8938, 0.7161, 0.7219], ["O", 0.9624, 0.8081, 0.9493], ["O", 0.296, 0.2108, 0.8786], ["O", 0.8491, 0.8416, 0.5768], ["O", 0.3684, 0.3911, 0.5076], ["O", 0.0312, 0.0674, 0.5397], ["O", 0.9717, 0.179, 0.7182], ["Sc", 0.9369, 0.8813, 0.6843], ["O", 0.6809, 0.8324, 0.6232], ["B", 0.1773, 0.0305, 0.9271], ["O", 0.7646, 0.3836, 0.5469], ["O", 0.3841, 0.4891, 0.6663], ["Sc", 0.0321, 0.1982, 0.5867], ["B", 0.7141, 0.4349, 0.6801], ["B", 0.5962, 0.1086, 0.5864], ["B", 0.2447, 0.8339, 0.4904], ["B", 0.0785, 0.395, 0.5468], ["O", 0.3667, 0.4303, 0.4384], ["O", 0.7458, 0.1475, 0.7709], ["B", 0.1511, 0.6793, 0.6803], ["O", 0.635, 0.5833, 0.4446], ["O", 0.0501, 0.3984, 0.5872], ["O", 0.9217, 0.8551, 0.5055], ["O", 0.2335, 0.8955, 0.7178], ["O", 0.4509, 0.3584, 0.6142], ["B", 0.9925, 0.4934, 0.6056], ["O", 0.4638, 0.9964, 0.8666], ["O", 0.451, 0.6811, 0.5463], ["B", 0.5019, 0.5229, 0.8672], ["O", 0.1165, 0.1787, 0.8385], ["O", 0.2937, 0.7054, 0.5909], ["Sc", 0.0203, 0.7746, 0.6027], ["B", 0.7256, 0.1304, 0.4847], ["O", 0.5096, 0.0757, 0.5592], ["O", 0.8213, 0.9693, 0.7113], ["O", 0.3046, 0.7796, 0.4607], ["O", 0.2688, 0.7154, 0.6825], ["O", 0.7359, 0.3719, 0.8783], ["B", 0.2953, 0.8336, 0.6908], ["O", 0.5607, 0.3987, 0.4784], ["O", 0.3537, 0.7193, 0.887], ["B", 0.1404, 0.8664, 0.743], ["O", 0.9348, 0.9258, 0.8897], ["B", 0.6418, 0.9408, 0.6182], ["O", 0.0607, 0.7619, 0.5458], ["B", 0.289, 0.824, 0.5965], ["B", 0.5319, 0.5831, 0.9366], ["Sc", 0.9263, 0.5997, 0.6703], ["O", 0.5412, 0.9774, 0.6377], ["B", 0.9735, 0.2045, 0.6819], ["O", 0.8586, 0.7402, 0.8901], ["B", 0.625, 0.3323, 0.8691], ["O", 0.5529, 0.5877, 0.8968], ["O", 0.4969, 0.9801, 0.4765], ["Sc", 0.1678, 0.1427, 0.5061], ["O", 0.5959, 0.2113, 0.6054], ["O", 0.3335, 0.1317, 0.5264], ["B", 0.121, 0.9858, 0.6143], ["O", 0.2381, 0.0804, 0.9608], ["O", 0.8852, 0.474, 0.6219], ["O", 0.9763, 0.2281, 0.6456], ["O", 0.3829, 0.868, 0.9753], ["O", 0.1836, 0.8753, 0.6064]]}, "definitions": "The barrier for holes is the channel's valence edge less the insulator's, and that for electrons is the insulator's conduction edge less the channel's. By our own rule, the glass's valence edge passes over one filled level for every 20 anions, which in oxides usually puts it 0.2 to 0.7 eV under the highest, and with nitrogen can put it further. Its conduction edge passes over up to as many empty levels that are spread over fewer than ten atoms.", "run_times": ["r²SCAN and HSE06 on the channel's crystal in our DFT code (8 atoms): 41 s on 16 vCPUs (AMD EPYC).", "melt, quench and vibrations of the glass with PET-MAD, 6 runs (125 atoms): 2,438 to 2,941 s each on 4 vCPUs (AMD EPYC).", "r²SCAN relaxation of the glass in our DFT code, 6 runs (125 atoms): 363 to 1,267 s each on 16 vCPUs (AMD EPYC, Intel Xeon).", "levels of the glass in our DFT code, once with HSE06 and twice with dielectric-dependent PBE0, 6 runs (125 atoms): 294 to 540 s each on 16 vCPUs (AMD EPYC).", "melt and quench of the insulator on the channel with PET-MAD, 10 runs (250 atoms): 692 to 1,489 s each on 16 vCPUs (AMD EPYC, Intel Xeon).", "r²SCAN relaxation of the stack in our DFT code, 10 runs (250 atoms): 233 to 626 s each on 16 vCPUs (AMD EPYC, Intel Xeon)."]}